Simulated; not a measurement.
{"formula": "Mg8B5N10I", "space_group": "Imma", "property": "phonon spectrum", "method": {"name": "harmonic phonons by finite displacements in r²SCAN", "program": "The DFT code for the forces and phonopy 4.13 for the interpolation, with our own scripts for the force constants and sums", "known_error": "In our tests of r²SCAN on insulators without moments, the highest optical frequency at Γ, without any longitudinal shift, was typically 1.3% from the measured one (91 crystals) and the entropy at 298 K 1.2% (62), with nine in ten within about 6 and 4%, but one soft polar mode was 30% too low."}, "notes": ["The force constants are from frozen waves at 5 distinct wavevectors, on a superlattice that is at least 18 Å across.", "The LO–TO splitting is from Born charges and ε∞ found by perturbation theory with r²SCAN.", "The optical frequencies at Γ are without the shift of the longitudinal modes.", "The sums over the modes are given whether or not the crystal survives to each temperature, and leave out anharmonicity and thermal expansion.", "An instability between the calculated wavevectors could be missed, as could a weak one to a uniform strain.", "The Debye temperature is that of a Debye spectrum with the same mean frequency, and can lie far from the usual one, which rests on the sound waves.", "The dispersion's lines are in the reciprocal axes of the conventional cell, and run from Γ up to the wave that doubles the primitive cell. A point with * is interpolated, which is least sure for the lowest branches, and can make a real mode imaginary. At ζ = 0 the longitudinal modes have their shift for that direction. Only the lowest and the highest modes are listed, and … stands for the rest.", "Wavevectors q are in the reciprocal axes of the conventional cell. After ≡ comes the shortest equivalent one.", "The values leave out spin–orbit coupling.", "The remaining notes are on the crystal's structure and ground state.", "The gap in r²SCAN is typically 20 to 30% too narrow, by our tests."], "values": {"has_imaginary_modes": false, "highest_frequency_cm-1": 1876, "optical_frequencies_at_gamma_cm-1": [48, 48, 56, 56, 74, 94, 108, 120, 125, 132, 132, 138, 140, 141, 153, 155, 156, 162, 170, 171, 171, 176, 189, 195, 195, 198, 198, 203, 205, 209, 221, 228, 233, 247, 249, 251, 257, 264, 271, 280, 290, 290, 304, 306, 309, 321, 326, 331, 332, 336, 337, 337, 342, 354, 355, 359, 361, 363, 369, 369, 371, 377, 381, 387, 390, 399, 399, 403, 403, 411, 421, 427, 428, 430, 433, 436, 437, 442, 443, 451, 452, 456, 459, 462, 475, 477, 478, 481, 482, 486, 499, 500, 509, 509, 512, 525, 534, 536, 544, 554, 562, 591, 592, 595, 595, 602, 602, 607, 613, 617, 619, 644, 652, 656, 657, 658, 670, 674, 678, 682, 684, 1079, 1083, 1085, 1085, 1106, 1109, 1124, 1127, 1128, 1131, 1730, 1739, 1740, 1745, 1766, 1773, 1790, 1801, 1834, 1844], "highest_longitudinal_frequency_at_gamma_cm-1": 1871, "frequencies_at_zone_boundary_cm-1": {"q = (1/2, 0, 1/2)": [45, 45, 46, 48, 76, 86, 88, 90, 105, 110, 121, 122, 131, 132, 133, 137, 139, 139, 145, 150, 165, 166, 167, 171, 180, 182, 192, 195, 204, 204, 211, 212, 212, 218, 221, 230, 242, 248, 250, 254, 258, 261, 285, 286, 286, 294, 298, 304, 309, 318, 329, 334, 342, 343, 345, 347, 348, 348, 349, 364, 373, 373, 377, 378, 385, 387, 395, 396, 397, 402, 407, 409, 414, 417, 427, 428, 431, 432, 440, 443, 444, 448, 452, 458, 461, 461, 466, 470, 471, 473, 479, 482, 488, 490, 512, 516, 520, 522, 536, 539, 542, 545, 551, 552, 591, 595, 597, 597, 603, 604, 611, 616, 617, 624, 651, 658, 660, 663, 664, 665, 666, 670, 681, 682, 1081, 1082, 1083, 1085, 1107, 1107, 1125, 1125, 1128, 1130, 1735, 1748, 1750, 1760, 1780, 1791, 1796, 1816, 1834, 1839], "q = (1/2, 1/2, 0)": [45, 45, 47, 47, 72, 72, 90, 90, 93, 93, 129, 129, 132, 132, 139, 139, 146, 146, 150, 150, 163, 163, 174, 174, 179, 179, 188, 188, 194, 194, 210, 210, 221, 221, 229, 229, 248, 248, 261, 261, 270, 270, 276, 276, 280, 280, 298, 298, 322, 322, 332, 332, 335, 335, 345, 345, 346, 346, 349, 349, 370, 370, 379, 379, 392, 392, 397, 397, 402, 402, 414, 414, 415, 415, 428, 428, 435, 435, 440, 440, 447, 447, 452, 452, 456, 456, 469, 469, 476, 476, 482, 482, 488, 488, 512, 512, 522, 522, 537, 537, 545, 545, 551, 551, 594, 594, 596, 596, 602, 602, 614, 614, 623, 623, 649, 649, 661, 661, 664, 664, 672, 672, 681, 681, 1081, 1081, 1084, 1084, 1107, 1107, 1125, 1125, 1129, 1129, 1739, 1739, 1757, 1757, 1788, 1788, 1798, 1798, 1846, 1846], "q = (0, 1/2, 1/2)": [45, 47, 47, 49, 49, 51, 76, 87, 98, 100, 100, 118, 128, 134, 142, 149, 149, 156, 157, 163, 164, 165, 172, 173, 177, 178, 179, 179, 186, 203, 207, 212, 214, 221, 221, 226, 228, 236, 249, 256, 273, 278, 284, 293, 297, 300, 301, 311, 316, 327, 334, 335, 337, 339, 344, 357, 358, 360, 360, 364, 366, 367, 369, 376, 377, 379, 388, 392, 393, 395, 396, 415, 416, 419, 426, 427, 429, 431, 443, 443, 444, 445, 447, 455, 457, 461, 467, 467, 478, 479, 481, 486, 486, 499, 499, 508, 516, 516, 529, 529, 533, 544, 552, 566, 591, 591, 595, 595, 602, 603, 611, 616, 619, 626, 653, 654, 658, 658, 664, 671, 676, 682, 694, 696, 1080, 1081, 1084, 1087, 1106, 1109, 1125, 1126, 1130, 1130, 1733, 1737, 1743, 1744, 1768, 1778, 1783, 1788, 1835, 1856], "q = (0, 0, 1) ≡ (0, 1, 0)": [46, 46, 48, 50, 63, 67, 69, 69, 73, 84, 89, 109, 118, 124, 134, 134, 158, 159, 166, 166, 168, 171, 174, 194, 195, 196, 199, 201, 205, 207, 212, 213, 215, 224, 226, 230, 232, 232, 239, 246, 247, 247, 257, 263, 266, 288, 309, 322, 331, 333, 333, 337, 348, 349, 351, 355, 360, 362, 364, 365, 366, 373, 373, 374, 382, 382, 383, 392, 398, 398, 404, 419, 426, 426, 428, 428, 430, 431, 434, 437, 439, 442, 447, 449, 452, 452, 460, 466, 470, 483, 484, 487, 493, 494, 501, 502, 512, 522, 523, 531, 542, 546, 546, 570, 591, 591, 592, 595, 599, 603, 611, 614, 633, 635, 645, 652, 654, 661, 661, 669, 675, 682, 693, 702, 1081, 1082, 1082, 1088, 1106, 1109, 1123, 1128, 1130, 1132, 1734, 1736, 1739, 1751, 1767, 1778, 1782, 1794, 1809, 1876]}, "dispersion_cm-1": {"(ζ, 0, 0)": {"ζ = 0": [0, 0, 0, 48, 49, 56, 56, 74, 95, 108, 121, 125, 132, 132, 138, 140, 141, "…", 1790, 1800, 1834, 1844, 1871], "ζ = 1/2*": [38, 38, 46, 48, 57, 57, 90, 90, 103, 119, 119, 119, 126, 134, 136, 136, 146, "…", 1789, 1793, 1808, 1819, 1873], "ζ = 1": [46, 46, 48, 50, 63, 67, 69, 69, 73, 84, 89, 109, 118, 124, 134, "…", 1778, 1782, 1794, 1809, 1876]}, "(0, ζ, 0)": {"ζ = 0": [0, 0, 0, 48, 49, 56, 58, 74, 94, 108, 120, 125, 132, 132, 138, 140, 141, "…", 1773, 1790, 1801, 1834, 1844], "ζ = 1/2*": [32, 39, 48, 48, 49, 64, 70, 83, 90, 95, 99, 112, 123, 131, 132, "…", 1775, 1785, 1798, 1818, 1865], "ζ = 1": [46, 46, 48, 50, 63, 67, 69, 69, 73, 84, 89, 109, 118, 124, 134, "…", 1778, 1782, 1794, 1809, 1876]}, "(0, 0, ζ)": {"ζ = 0": [0, 0, 0, 48, 49, 56, 58, 74, 94, 108, 120, 125, 132, 132, 138, 140, 143, "…", 1773, 1790, 1801, 1834, 1844], "ζ = 1/2*": [38, 42, 47, 48, 49, 68, 71, 83, 92, 97, 111, 120, 123, 124, 127, "…", 1779, 1779, 1793, 1831, 1858], "ζ = 1": [46, 46, 48, 50, 63, 67, 69, 69, 73, 84, 89, 109, 118, 124, 134, "…", 1778, 1782, 1794, 1809, 1876]}}, "density_of_states": {"bin_width_cm-1": 100, "percent_of_modes": [6, 14, 12, 16, 18, 10, 11, 0, 0, 0, 3, 4, 0, 0, 0, 0, 0, 5, 2]}, "mean_frequency_cm-1": 515, "mean_frequency_by_element_cm-1": {"Mg": 314, "B": 778, "N": 588, "I": 64}, "debye_temperature_of_the_mean_frequency_K": 987, "widest_gap_cm-1": 597, "branch_groups": [{"branches": 104, "range_cm-1": [0, 570], "kinetic_energy_percent": {"Mg": 45, "N": 36, "B": 13}}, {"branches": 20, "range_cm-1": [589, 705], "kinetic_energy_percent": {"N": 50, "B": 45}}, {"branches": 4, "range_cm-1": [1079, 1088], "kinetic_energy_percent": {"N": 99}}, {"branches": 2, "range_cm-1": [1105, 1109], "kinetic_energy_percent": {"N": 99}}, {"branches": 4, "range_cm-1": [1123, 1133], "kinetic_energy_percent": {"N": 99}}, {"branches": 10, "range_cm-1": [1730, 1876], "kinetic_energy_percent": {"B": 72, "N": 28}}], "zero_point_energy_meV_per_atom": 95.7, "vibrational_free_energy_meV_per_atom": {"50 K": 95, "100 K": 94, "200 K": 87, "298 K": 73, "600 K": 1, "1000 K": -147}, "vibrational_entropy_J_per_K_mol_atoms": {"50 K": 1.2, "100 K": 3.9, "200 K": 10.2, "298 K": 16.1, "600 K": 29.5, "1000 K": 40.9}, "isochoric_heat_capacity_J_per_K_mol_atoms": {"50 K": 2.2, "100 K": 6.0, "200 K": 12.6, "298 K": 16.5, "600 K": 21.4, "1000 K": 23.3}, "isochoric_specific_heat_at_298_K_J_per_g_K": 0.77, "mean_on_site_force_constant_N_per_m": {"Mg": 170, "B": 602, "N": 418, "I": 39}, "rms_displacement_along_one_axis_at_298_K_Å": {"Mg": 0.092, "B": 0.09, "N": 0.093, "I": 0.144}, "rms_displacement_along_one_axis_at_0_K_Å": {"Mg": 0.054, "B": 0.06, "N": 0.058, "I": 0.049}, "rms_displacement_by_axis_at_298_K_Å": {"Mg": {"a": 0.096, "b": 0.092, "c": 0.09}, "B": {"a": 0.083, "b": 0.094, "c": 0.092}, "N": {"a": 0.082, "b": 0.1, "c": 0.096}, "I": {"a": 0.095, "b": 0.162, "c": 0.164}}}, "structure": {"cell": {"a": 9.347, "b": 13.526, "c": 11.18}, "sites": [["Mg", "8f", 0.2487, 0, 0], ["Mg", "8g", 0.25, 0.0657, 0.25], ["Mg", "8g", 0.25, 0.6452, 0.25], ["Mg", "8i", 0.2039, 0.25, 0.0252], ["B", "4e", 0, 0.25, 0.8463], ["B", "8h", 0, 0.0443, 0.6481], ["B", "8h", 0, 0.1138, 0.0994], ["N", "8i", 0.1425, 0.25, 0.8492], ["N", "16j", 0.1424, 0.0432, 0.65], ["N", "16j", 0.1431, 0.1152, 0.0972], ["I", "4e", 0, 0.25, 0.4031]], "relaxed_in": "r²SCAN", "starting_structure": "a measured one from the Crystallography Open Database"}, "ground_state": {"method": "r²SCAN", "program": "dft", "energy_above_hull_meV_per_atom": 13, "magnetic_order": "none"}, "notes_on_the_results": {"notes": ["The zone's boundary is listed only where a wave doubles the cell. The softest mode there has 96% of its kinetic energy on I, and moves the atoms mostly along b. I moves furthest."]}, "run_times": {"this_property": ["r²SCAN single point, 182 runs: from 17 s (48 atoms, 32 k-points) to 2.2 min (96 atoms, 16 k-points) on 16 vCPUs, summing to 2.5 h.", "r²SCAN DFPT permittivity and Born charges with their ground state (48 atoms, 16 k-points, further k-points of its own for the field's response): 1.8 min on 16 vCPUs (Intel Xeon).", "phonopy, phonon spectrum and thermal properties from given force constants (48 atoms): 19 s on 4 vCPUs (AMD EPYC).", "phonopy, phonon density of states from given force constants (48 atoms): 8 s on 4 vCPUs (AMD EPYC).", "phonopy, phonon dispersion from given force constants (48 atoms): 3 s on 4 vCPUs (AMD EPYC).", "Together these used 41 vCPU-hours."]}}